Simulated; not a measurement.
{"formula": "YAg3Te3", "space_group": "R-3", "property": "Seebeck coefficient against doping and temperature", "of": {"carriers": "electrons"}, "method": {"name": "Boltzmann equation at a constant relaxation time, on r²SCAN's bands with spin–orbit coupling and without rVV10", "program": "The DFT code and BoltzTraP2 26.3.1", "known_error": "In our only tests with gaps over 1 eV in r²SCAN, on three oxides and TiCoSb, whose gaps reach 2.2 eV, it fell short of all 14 measured coefficients, typically by a third."}, "notes": ["Each mass is that of one parabolic band with as many electrons and the same conductivity or Seebeck coefficient.", "The values without an axis are for grains of all orientations side by side.", "While one sign of carrier conducts, the coefficient depends on how the relaxation time changes with energy, and not on its length. The second set of values has scattering in proportion to the density of states, which in doped crystals missed measurements by more, nearly always falling short, and sometimes had the wrong sign.", "The highest power factor is sought among the dopings of 10¹⁷ to 10²¹ per cm³ that give the coefficient the carriers' own sign, and leave the Fermi level within 0.5 eV of the gap.", "Doping only moves the Fermi level in the static crystal's bands, which is crude at 10²¹ per cm³. Phonon drag and polarons are left out, and whether the crystal can be so doped or so heated isn't calculated.", "The remaining notes are on the crystal's structure and ground state.", "r²SCAN+rVV10 puts Cu's and Ag's filled d levels too high, so such a compound's gap is typically 0.6 to 1.1 eV too narrow, and can close.", "With spin–orbit coupling a gap in r²SCAN+rVV10 is usually too narrow, so it needn't be nearer the real one than the gap without."], "caution": "Some of these results are doubtful; see the notes after them.", "structure": {"cell": {"a": 7.726, "c": 21.998}, "sites": [["Ag", "18f", 0.0058, 0.3626, 0.3693], ["Y", "6c", 0, 0, 0.1677], ["Te", "18f", 0.0007, 0.3187, 0.5734]], "relaxed_in": "r²SCAN+rVV10", "starting_structure": "a calculated one from the Open Quantum Materials Database"}, "values": {"net_doping_per_cm3": [1e+18, 1e+19, 1e+20, 1e+21], "seebeck_coefficient_microvolt_per_K": {"300 K": [-458, -289, -181, -69], "600 K": [-663, -466, -282, -120], "900 K": [-710, -531, -336, -152]}, "seebeck_coefficient_with_scattering_by_density_of_states_microvolt_per_K": {"300 K": [-312, -130, 12, 2], "600 K": [-485, -288, -103, 7], "900 K": [-524, -377, -184, -28]}, "seebeck_coefficient_by_axis_microvolt_per_K": {"a": {"300 K": [-481, -315, -204, -76], "600 K": [-686, -489, -302, -135], "900 K": [-721, -551, -356, -170]}, "c": {"300 K": [-447, -275, -167, -63], "600 K": [-646, -450, -266, -106], "900 K": [-700, -514, -319, -135]}}, "conductivity_over_relaxation_time_1e18_per_ohm_m_s": {"300 K": [0.068, 0.61, 4.2, 25], "600 K": [0.031, 0.3, 2.8, 20], "900 K": [0.021, 0.21, 2.0, 16]}, "conductivity_over_relaxation_time_by_axis_1e18_per_ohm_m_s": {"a": {"300 K": [0.035, 0.32, 2.5, 17], "600 K": [0.019, 0.19, 1.8, 14], "900 K": [0.015, 0.14, 1.4, 12]}, "c": {"300 K": [0.14, 1.2, 7.7, 40], "600 K": [0.054, 0.53, 4.8, 31], "900 K": [0.034, 0.33, 3.2, 24]}}, "undoped_seebeck_coefficient_microvolt_per_K": {"600 K": 332, "900 K": 303}, "undoped_seebeck_coefficient_with_scattering_by_density_of_states_microvolt_per_K": {"600 K": 679, "900 K": 516}, "undoped_seebeck_coefficient_by_axis_microvolt_per_K": {"a": {"600 K": 597, "900 K": 407}, "c": {"600 K": -166, "900 K": 138}}, "undoped_conductivity_over_relaxation_time_1e18_per_ohm_m_s": {"600 K": 5.1e-05, "900 K": 0.0048}, "undoped_conductivity_over_relaxation_time_by_axis_1e18_per_ohm_m_s": {"a": {"600 K": 5e-05, "900 K": 0.0045}, "c": {"600 K": 5.3e-05, "900 K": 0.0056}}, "undoped_carriers_of_each_sign_per_cm3": {"600 K": 540000000000000.0, "900 K": 6.7e+16}, "fermi_level_above_the_conduction_band_bottom_eV": {"300 K": [-0.05, 0.01, 0.08, 0.19], "600 K": [-0.23, -0.11, 0.01, 0.16], "900 K": [-0.44, -0.26, -0.08, 0.12]}, "conductivity_mass_in_electron_masses": {"300 K": [0.41, 0.46, 0.67, 1.1], "600 K": [0.91, 0.92, 1.0, 1.4], "900 K": [1.4, 1.4, 1.4, 1.8]}, "seebeck_mass_in_electron_masses": {"300 K": [0.76, 0.93, 1.8, 2.4], "600 K": [1.9, 1.9, 2.0, 2.2], "900 K": [2.1, 2.1, 2.1, 2.1]}, "highest_power_factor_over_relaxation_time_1e10_W_per_m_K2_s": {"300 K": 17, "600 K": 32, "900 K": 38}, "doping_at_that_power_factor_per_cm3": {"300 K": 3e+20, "600 K": 5e+20, "900 K": 7e+20}, "seebeck_coefficient_at_that_power_factor_microvolt_per_K": {"300 K": -130, "600 K": -166, "900 K": -182}, "gap_of_these_bands_eV": 1.16}, "ground_state": {"method": "r²SCAN+rVV10", "program": "dft", "energy_above_hull_meV_per_atom": 11, "magnetic_order": "none"}, "notes_on_the_results": {"notes": ["The undoped crystal's own electrons and holes change the coefficient by 10 μV/K or more up to 10¹⁸ per cm³ at 900 K, and the second set's often at heavier doping and lower temperature too. Those values hang on the gap, and on giving electrons and holes the same relaxation time. r²SCAN usually makes a gap too narrow. HSE06 gives these bands a gap of 1.48 eV.", "The bands have a gap of 1.16 eV, against a gap of 1.41 eV without spin–orbit coupling.", "Within 0.3 eV of their bottom, the conduction bands have minima at Γ (one valley) and at the zone-boundary point k = (0.5, 0, 0.5) (3 valleys, 0.10 eV higher). Here k is in the reciprocal axes of the conventional cell. Valleys with a barrier of under 15 meV between them count as one. Where two bands cross, the interpolation can make the crossing look like a valley.", "The sums count the calculated bands' states within 1.2 eV of the band edges, with BoltzTraP2's limit on the Fermi function's argument (fd._FD_XMAX) set to 60. For the second set, our script finds the mean squared velocity at each energy in bins of 0.005 meV, on up to eight randomly shifted k-meshes.", "BoltzTraP2 interpolated the bands from 171 k-points that symmetry leaves distinct, and misses further points near the edges by about 3 meV. As a check, the sums were repeated with those further points in the interpolation, with other random shifts. That changes the given tables of Seebeck coefficients and conductivities by 2% or less, with a coefficient's size taken as at least 86 μV/K and at most 500.", "The undoped values hang on the gap, and the coefficient above all on the assumption that electrons and holes have the same relaxation time. At 600 and 900 K they hold only for a perfect crystal, since a real one's defects can outnumber so few carriers. At 300 K so few carriers cross the gap that they aren't given."]}, "run_times": {"this_property": ["r²SCAN single point, 2 runs (14 atoms): 13 s (3×3×3 k-mesh) and 26 s (100 k-points) on 4 vCPUs (AMD EPYC).", "r²SCAN single point with band energies (14 atoms, 3×3×3 k-mesh, bands at 52 k-points): 16 s on 16 vCPUs (AMD EPYC).", "r²SCAN single point with band energies (14 atoms, 3×3×3 k-mesh, bands at 4 k-points): 15 s on 4 vCPUs (AMD EPYC).", "r²SCAN+SOC single point with band energies, 4 runs (14 atoms, 3×3×3 k-mesh): from 44 s (bands at 19 k-points) to 2.4 min (bands at 86 k-points) on 16 vCPUs (Intel Xeon), summing to 5.0 min.", "BoltzTraP2, band interpolation and Boltzmann transport, 2 runs (14 atoms, 11 bands): 15 s (203 irreducible k-points) and 19 s (171 irreducible k-points) on 4 vCPUs (Intel Xeon).", "BoltzTraP2, band interpolation and search for valleys (14 atoms, 11 bands, 171 irreducible k-points): 7 s on 4 vCPUs (AMD EPYC).", "Together these used 90 vCPU-minutes."]}}